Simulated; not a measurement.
{"formula": "Hf3CuZn3", "space_group": "Imm2", "property": "electric field gradients and quadrupole couplings", "method": {"name": "r²SCAN", "program": "dft", "known_error": "In our tests on 74 crystals, none a known magnet or with a U, 83 quadrupole couplings lay typically 10% from the measured ones, but small ones can be far off, and in four salts with nearly degenerate d orbitals Fe's Mössbauer splittings were mostly 1.6 to 3 times too large."}, "notes": ["The gradients are for atoms at rest. Vzz is the tensor's principal value of largest size. A coupling is the size of eQVzz/h, for the isotope's tabulated quadrupole moment Q (Stone, IAEA, INDC(NDS)-0833, 2021). A site's number counts its element's sites in the structure's order.", "Spin–orbit coupling is left out, which can move the gradients at and beside Hf. In our tests it moved some heavy elements' by next to nothing, and Bi's in Bi₂Se₃ by over half.", "The gradients are those of the magnetic state, whose order, uneven filling of the orbitals or slight distortion can give a site a gradient or an asymmetry that the structure's symmetry forbids. Where it makes a site's atoms differ, the largest is given. An NQR line leaves out the hyperfine field of that order, which would split it."], "caution": "The crystal's structure or ground state is in some doubt; see the notes after the results.", "structure": {"cell": {"a": 3.215, "b": 4.141, "c": 18.057}, "sites": [["Hf", "2a", 0, 0, 0], ["Hf", "2a", 0, 0, 0.3995], ["Hf", "2b", 0, 0.5, 0.1938], ["Cu", "2b", 0, 0.5, 0.6306], ["Zn", "2a", 0, 0, 0.5574], ["Zn", "2a", 0, 0, 0.8384], ["Zn", "2b", 0, 0.5, 0.7639]], "relaxed_in": "r²SCAN", "starting_structure": "a calculated one from the Alexandria database"}, "values": {"sites": {"Hf1": {"Vzz_1e21_V_per_m2": -23.4, "asymmetry": 0.24, "isotope": "177Hf", "quadrupole_coupling_size_MHz": 1909, "highest_NQR_line_MHz": 407}, "Hf2": {"Vzz_1e21_V_per_m2": -21.9, "asymmetry": 0.27, "isotope": "177Hf", "quadrupole_coupling_size_MHz": 1781, "highest_NQR_line_MHz": 379}, "Hf3": {"Vzz_1e21_V_per_m2": -21.9, "asymmetry": 0.31, "isotope": "177Hf", "quadrupole_coupling_size_MHz": 1785, "highest_NQR_line_MHz": 379}, "Cu": {"Vzz_1e21_V_per_m2": 5.73, "asymmetry": 0.04, "Vzz_axis": "along a", "isotope": "63Cu", "quadrupole_coupling_size_MHz": 30.5, "highest_NQR_line_MHz": 15.2}, "Zn1": {"Vzz_1e21_V_per_m2": 8.88, "asymmetry": 0.15, "isotope": "67Zn", "quadrupole_coupling_size_MHz": 26.2, "highest_NQR_line_MHz": 7.82}, "Zn2": {"Vzz_1e21_V_per_m2": 7.11, "asymmetry": 0.09, "isotope": "67Zn", "quadrupole_coupling_size_MHz": 21.0, "highest_NQR_line_MHz": 6.28}, "Zn3": {"Vzz_1e21_V_per_m2": 6.01, "asymmetry": 0.28, "isotope": "67Zn", "quadrupole_coupling_size_MHz": 17.7, "highest_NQR_line_MHz": 5.24}}}, "ground_state": {"method": "r²SCAN", "program": "dft", "energy_above_hull_meV_per_atom": 55, "magnetic_order": "ferromagnetic", "kind_of_order_is_decided_in_this_method": false}, "notes_on_the_results": {"notes": ["By Löwdin's projections, Cu's d orbitals hold 9.67 electrons, and dxy + dx²−y² − (dxz + dyz)/2 − dz² is −0.02, with z along the axis of Vzz. These counts move charge from anions to cations, so they compare only between sites with like neighbours, and to about 0.03 electron. A positive imbalance makes Vzz more positive, but uneven p orbitals, which aren't counted, often outweigh it.", "At Hf1, Hf2, Hf3, Zn1, Zn2 and Zn3, a coarser mesh of k-points may change the gradient by up to a quarter, or by 0.04 × 10²¹ V/m² where it is small.", "The remaining notes are on the crystal's structure and ground state.", "The magnetic order is undecided, since a rougher run with opposed spins, which are slight within the atomic spheres, ended near or below parallel spins and wasn't followed up. DFT often gives a metal weak moments that the real one lacks, so this one's may not be real."]}, "run_times": {"this_property": ["r²SCAN single point with electric field gradients, 2 runs (7 atoms, spin-polarised): 2.9 min (1,600 k-points) and 3.7 min (3,840 k-points) on 16 vCPUs (AMD EPYC).", "r²SCAN single point (7 atoms, 720 k-points, spin-polarised): 85 s on 16 vCPUs (AMD EPYC).", "Together these used 2.1 vCPU-hours."]}}